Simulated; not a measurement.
{"series": "Guests put into the same voids of amorphous Ta₅₀Si₂₀N₃₀, in which only the guest changes", "guest": "P", "host": "amorphous Ta₅₀Si₂₀N₃₀", "what": "One extra P atom, put in turn into each cell's roomiest void and the roomiest that lies 4.5 Å or more from that, and the lowest way that was found out of the place in which it comes to rest. That can be the site of a host atom, which it has pushed away. These are single hops, often uphill or with neighbours moving too, and not a path across the film.", "method": "Plane-wave PAW DFT in our DFT code, in neutral cells at the host's own lattice, with a Gaussian smearing of 0.1 eV and no vibrational terms. r²SCAN relaxed the atoms to about 0.025 eV/Å, and ran climbing-image elastic bands to 0.06, at the one k-point (¼, ¼, ¼) and without the program's default test that a top has only one unstable direction. Its energies are single points with a search for lower electronic states, on a shifted 2×2×2 mesh, with a smooth cutoff centred on 510 eV, and are extrapolated to no smearing. PBEsol and RPBE have the same structures, scaled to the host's volume in that functional, with no relaxation or search of their own, so a very low barrier can come out negative. They start from r²SCAN's state, or for a foreign guest from V to Ni afresh, with a moment on it.", "search": "The learned potential PET-MAD-S 1.6 let the guest fall, up to six times, to any lower state that it found within 2 Å or behind a barrier under 0.3 eV. It then pulled it in up to 16 directions until it rested in a well 2 Å or more away, and relaxed up to six of those paths. r²SCAN ran up to four of the lowest. From r²SCAN's start, another learned potential then made bands to up to 32 points around the guest, and r²SCAN ran up to three of the lowest. Where r²SCAN met a lower start, both searches proposed again from there, for up to six rounds in all. r²SCAN's lowest band from the last start that moves the guest 1.8 Å or more is given, with any that ends in a well preferred.", "definitions": "The solution energy is the cell's with the guest, less the host's and that of an atom of the guest's element. Where the host relaxed to a lower state once the guest was taken out, that state is the reference (host_settled_by_eV). The barrier is the path's top over its start, and the top over the element is the sum of those two. Any settling of the glass along the path counts in its top and end. An element's reference is its crystal, relaxed in each functional: black P, which swells by over 30% in RPBE. A rate is (kT/h) exp(−barrier/kT), with that prefactor assumed, for a guest that is already at the start. It ignores the hop back, and so is no rate of diffusion. Neighbours lie within 0.45 Å of the sum of the two covalent radii. Charges and volumes are Bader's, and are null where the program warned of unstable basins at or beside the guest, and for Be, whose charges proved erratic. Moments are Hirshfeld's, and in a host that is otherwise no magnet a small one on the cell alone may be an artefact. atoms_near lists those within 3.6 Å of the guest, by their x, y and z from it in Å. band is at the one k-point, and gives each image's distance of the guest from its start in Å, and its energy in eV. Of the other bands, an unfinished one was usually stopped as too high, so its top is no saddle, and one to no well ends under 0.05 eV below its top. band's_warnings are the program's own codes. estimated_change_at_a_relaxed_volume_eV comes from the pressures and the bulk modulus, and isn't included in any value.", "lab_check": "This missed its check. It rests on three loose measurements of Cu's activation energy, with a mark of 25% on average. The last probably includes the energy of solution, and our mean top over the element is 58% under it. We found no value that we could use for amorphous Ta–N, Ta–Si–N, Ti–Si–N, W–N or a carbide. In 32 scored cases in metallic glasses the same barrier was on average 53% off, and too low in all. So these single hops' barriers and rates shouldn't be taken for those of long-range diffusion. No solution energy was checked.", "known_errors": "Sites differ, so in nitrides and carbides a case's mean solution energy has a standard error of about 0.24 eV (34% of its typical size), and its mean barrier one of 0.23 eV (18%). In other hosts those are 0.16 eV (26%) and 0.18 eV (16%). A missed path leaves a barrier too high, and a missed site leaves a solution energy too high and usually its barrier too low. A settling of the glass that no run exposed counts as binding, and leaves a solution energy too low. The later rounds of the search lowered the first round's top by over 0.1 eV in 161 of 791 voids. In 5% of hops the motion across the top is chiefly the host's, so the barrier of the guest's own step may differ. In 15 cases, a search twice as hard from another seed moved 90 solution energies by a mean of 0.24 eV (31% of their mean size): 22 down and 14 up by over 0.1 eV, and at worst by 2.0. It moved 88 barriers by a mean of 0.29 eV (22% of their mean size): 22 down and 24 up by over 0.1 eV, and at worst by 2.5. It moved those 15 cases' mean barriers by a mean of 0.16 eV (12% of their mean size). Going from the one k-point to the mesh moved 1309 barriers of voids and vacancies by a mean of 0.05 eV (5% of their mean size), and a 3×3×3 mesh then moved 16 voids' barriers by a mean of 0.02 eV (1% of their mean size). VASP's r²SCAN, on the same structures, differed from 23 barriers by a mean of 0.005 eV (0.5% of their mean size). The test of a top's order left 13 voids' barriers unchanged, 12 of them in metallic glasses. Three more, in trial cells of nitrides, gave no comparison, as the repeat found a lower start. No larger cell was tried.", "the_host": {"cells": "3 periodic cells with no surface, chosen from four or five for a low energy and no strong Bragg peak, though so small a cell can be partly ordered or demixed. Learned potentials quenched them from the melt (NEP89, under 1 GPa, at about 9, 30 and 100 K/ps), with springs to keep hot anions from pairing. The learned PET-MAD-S 1.6 annealed each briefly and kept whichever of 750 or more local disturbances, swaps of unlike atoms among them, lowered it, and r²SCAN relaxed it to about zero stress. Such a glass can still settle further, and a deposited film can be more porous, less pure or crystalline.", "atoms_in_a_cell": {"N": 33, "Si": 22, "Ta": 55}, "in_r²SCAN_without_spin": {"density_g_cm3": 12.28, "one_cell's_rough_bulk_modulus_GPa": 220, "states_at_the_Fermi_level_per_eV_and_atom": 0.37, "mean_Bader_charges_e": {"N": -1.72, "Si": -0.85, "Ta": 1.37}}}, "over_the_voids": {"solution_energy_eV": {"count": 6, "mean": {"r²SCAN": 0.03, "PBEsol": -0.19, "RPBE": 0.09}, "r²SCAN's_range": [-0.63, 1.11], "r²SCAN's_standard_error": 0.29, "methods'_agreement_beyond_0.05_eV": {"on_each_member's_sign": {"agree": 6, "disagree": 0}, "on_each_pair's_order": {"agree": 11, "disagree": 1, "too_close_to_tell": 3}}}, "barrier_eV": {"count": 6, "mean": {"r²SCAN": 1.4, "PBEsol": 1.43, "RPBE": 1.22}, "r²SCAN's_range": [0.4], "r²SCAN's_standard_error": 0.33, "methods'_agreement_beyond_0.05_eV": {"on_each_member's_sign": {"agree": 6, "disagree": 0}, "on_each_pair's_order": {"agree": 15, "disagree": 0}}}, "top_over_the_element_eV": {"count": 6, "mean": {"r²SCAN": 1.43, "PBEsol": 1.24, "RPBE": 1.31}, "r²SCAN's_range": [0.78], "r²SCAN's_standard_error": 0.21, "methods'_agreement_beyond_0.05_eV": {"on_each_member's_sign": {"agree": 6, "disagree": 0}, "on_each_pair's_order": {"agree": 15, "disagree": 0}}}}, "voids": [{"cell": 1, "solution_energy_eV": {"r²SCAN": -0.5, "PBEsol": -0.75, "RPBE": -0.41}, "barrier_eV": {"r²SCAN": 1.69, "PBEsol": 1.74, "RPBE": 1.56}, "top_over_the_element_eV": {"r²SCAN": 1.19, "PBEsol": 0.99, "RPBE": 1.15}, "end_over_start_eV": {"r²SCAN": 1.53, "PBEsol": 1.6, "RPBE": 1.43}, "barrier_in_VASP_on_the_same_structures_eV": {"r²SCAN": 1.68}, "log10_of_the_hop's_rate_per_s": {"100 °C": {"r²SCAN": -9.9, "PBEsol": -10.6, "RPBE": -8.2, "spread": 2.4}, "400 °C": {"r²SCAN": 0.5, "PBEsol": 0.1, "RPBE": 1.5, "spread": 1.4}}, "in_r²SCAN": {"start's_distance_from_the_void_Å": 0.5, "at_the_start": {"neighbours": {"Si": {"count": 2, "shortest_Å": 2.35, "mean_Å": 2.42}, "Ta": {"count": 4, "shortest_Å": 2.56, "mean_Å": 2.64}}, "charge_e": -1.26, "volume_Å³": 18.8, "moment_μB": 0.0, "atoms_near": "Si 1.34 1.01 1.65; Si -0.66 -0.70 -2.28; Ta -1.73 0.23 1.87; Ta 1.86 0.36 -1.76; Ta 0.71 -1.69 1.83; Si -1.65 -2.15 0.81; Ta -0.17 2.83 -0.10; Si 2.76 -1.26 0.08; N -1.72 2.11 -1.42; N 1.01 2.38 -1.82; N -1.70 2.32 1.35"}, "host_atoms_displaced_over_1_Å_at_the_start": {"Si": 1}, "rise_in_the_cell's_pressure_on_insertion_GPa": 1.37, "estimated_change_at_a_relaxed_volume_eV": {"solution_energy": -0.03, "barrier": -0.05}, "at_the_top": {"neighbours": {"Si": {"count": 3, "shortest_Å": 2.22, "mean_Å": 2.25}, "Ta": {"count": 3, "shortest_Å": 2.53, "mean_Å": 2.71}}, "charge_e": -1.73, "volume_Å³": 20.5, "moment_μB": 0.0, "atoms_near": "Si 0.15 -1.68 1.46; Si 1.27 0.04 -1.84; Si -2.21 0.44 0.40; Ta 0.15 0.94 2.34; Ta -1.22 1.27 -1.84; N 0.04 2.81 -0.92; Ta -0.89 -1.67 -2.39; Si -0.61 -3.32 -0.11; Ta -1.59 2.98 0.59; N 0.06 3.00 1.81; Ta 2.46 -1.05 2.41"}, "moving_most_across_the_top": "the guest", "at_the_end": {"neighbours": {"Si": {"count": 3, "shortest_Å": 2.23, "mean_Å": 2.29}, "Ta": {"count": 3, "shortest_Å": 2.51, "mean_Å": 2.6}}, "charge_e": -1.64, "volume_Å³": 20.1, "moment_μB": 0.0}, "jump_Å": 2.31, "neighbours_left_behind": 4, "other_atoms_that_moved_over_1_Å": [], "band": [[0.0, 0.0], [0.4, 0.19], [0.8, 1.1], [1.3, 1.69], [1.6, 1.75], [1.9, 1.81], [2.3, 1.7]], "other_bands'_tops_eV": ["1.81", "1.97 (unfinished)", "1.97 (unfinished)", "2.38 (unfinished)"], "proposed_paths_that_gave_no_band": 1, "moved_with_spin": false, "rise_in_the_cell's_pressure_from_start_to_top_GPa": 0.69}}, {"cell": 1, "took_the_site_of_a_host_atom": "Si", "solution_energy_eV": {"r²SCAN": -0.63, "PBEsol": -0.8, "RPBE": -0.48}, "barrier_eV": {"RPBE": 2.46}, "top_over_the_element_eV": {"PBEsol": 1.9, "RPBE": 1.98}, "end_over_start_eV": {"PBEsol": 1.49, "RPBE": 1.37}, "log10_of_the_hop's_rate_per_s": {"100 °C": {"r²SCAN": -23.6, "PBEsol": -23.6, "RPBE": -20.3, "spread": 3.3}, "400 °C": {"r²SCAN": -7.1, "PBEsol": -7.1, "RPBE": -5.3, "spread": 1.8}}, "in_r²SCAN": {"start's_distance_from_the_void_Å": 2.0, "at_the_start": {"neighbours": {"Ta": {"count": 6, "shortest_Å": 2.49, "mean_Å": 2.65}}, "charge_e": -1.26, "volume_Å³": 18.9, "moment_μB": 0.0, "atoms_near": "Ta -1.32 0.99 1.86; Ta 0.24 2.50 -0.05; Ta 0.61 0.82 -2.37; Si -1.17 -1.17 -2.09; Ta 1.95 0.61 1.75; Si 2.10 -1.77 0.55; Ta -0.10 -1.78 2.17; Ta -2.35 -1.58 0.25; N -1.83 2.48 0.22; N -0.95 -3.01 0.64; N -2.13 -0.97 2.22; N 1.92 2.35 -1.52; N 1.87 2.71 1.20"}, "host_atoms_displaced_over_1_Å_at_the_start": {"Si": 2}, "rise_in_the_cell's_pressure_on_insertion_GPa": 1.35, "estimated_change_at_a_relaxed_volume_eV": {"solution_energy": -0.03, "barrier": -0.05}, "at_the_top": {"neighbours": {"Si": {"count": 1, "shortest_Å": 2.3, "mean_Å": 2.3}, "Ta": {"count": 4, "shortest_Å": 2.39, "mean_Å": 2.62}}, "charge_e": -1.23, "volume_Å³": 20.1, "moment_μB": 0.0}, "moving_most_across_the_top": "the guest", "at_the_end": {"neighbours": {"Si": {"count": 1, "shortest_Å": 2.27, "mean_Å": 2.27}, "Ta": {"count": 5, "shortest_Å": 2.46, "mean_Å": 2.67}}, "charge_e": -1.39, "volume_Å³": 19.6, "moment_μB": 0.0}, "jump_Å": 2.28, "neighbours_left_behind": 4, "other_atoms_that_moved_over_1_Å": ["Ta 2.8"], "band": [[0.0, 0.0], [0.2, 0.95], [0.3, 1.39], [1.3, 1.41], [1.3, 1.63], [1.5, 1.79], [1.5, 1.47], [1.4, 1.64], [1.6, 2.62], [2.2, 1.48], [2.3, 1.35]], "other_bands'_tops_eV": ["2.81 (unfinished)", "2.81 (unfinished)", "2.81 (unfinished)", "3.21 (unfinished)", "3.56 (unfinished)", "3.79 (unfinished)"], "moved_with_spin": false, "rise_in_the_cell's_pressure_from_start_to_top_GPa": 0.76}}, {"cell": 2, "doubts": ["Some of these results are doubtful; see the notes after them."], "solution_energy_eV": {"r²SCAN": -0.56, "PBEsol": -0.88, "RPBE": -0.38}, "barrier_eV": {"r²SCAN": 1.58, "PBEsol": 1.63, "RPBE": 1.27}, "top_over_the_element_eV": {"r²SCAN": 1.02, "PBEsol": 0.75, "RPBE": 0.89}, "end_over_start_eV": {"r²SCAN": 1.16, "PBEsol": 1.06, "RPBE": 0.89}, "log10_of_the_hop's_rate_per_s": {"100 °C": {"r²SCAN": -8.4, "PBEsol": -9.1, "RPBE": -4.3, "spread": 4.8}, "400 °C": {"r²SCAN": 1.3, "PBEsol": 0.9, "RPBE": 3.6, "spread": 2.7}}, "host_settled_by_eV": {"r²SCAN": 1.34}, "in_r²SCAN": {"start's_distance_from_the_void_Å": 0.4, "at_the_start": {"neighbours": {"Si": {"count": 1, "shortest_Å": 2.4, "mean_Å": 2.4}, "Ta": {"count": 5, "shortest_Å": 2.47, "mean_Å": 2.63}}, "charge_e": -1.12, "volume_Å³": 17.2, "moment_μB": 0.0, "atoms_near": "Si 0.28 1.89 -1.46; Ta -0.17 0.34 2.44; Ta -1.17 -1.93 -1.10; Ta 1.88 1.65 0.67; Ta 1.75 -1.30 -1.51; N 2.66 -0.14 -0.08; Si 0.30 -2.22 1.51; N 0.00 2.25 1.56; N -2.30 -0.01 -1.54; Ta -2.92 -0.05 0.35; N 0.11 -1.53 -2.79; N -2.19 0.15 2.41; N -2.55 -2.00 0.64; N -2.56 2.09 0.47; Si -1.13 3.16 0.51; Ta -1.18 0.08 -3.22; Ta 2.78 -1.06 1.89"}, "host_atoms_displaced_over_1_Å_at_the_start": {"N": 1, "Si": 1, "Ta": 1}, "rise_in_the_cell's_pressure_on_insertion_GPa": 0.73, "estimated_change_at_a_relaxed_volume_eV": {"solution_energy": 0.0, "barrier": -0.07}, "at_the_top": {"neighbours": {"Si": {"count": 1, "shortest_Å": 2.22, "mean_Å": 2.22}, "Ta": {"count": 6, "shortest_Å": 2.48, "mean_Å": 2.68}}, "charge_e": -1.54, "volume_Å³": 19.5, "moment_μB": 0.0}, "moving_most_across_the_top": "Si, 2.2 Å from the guest", "at_the_end": {"neighbours": {"Si": {"count": 1, "shortest_Å": 2.35, "mean_Å": 2.35}, "Ta": {"count": 7, "shortest_Å": 2.52, "mean_Å": 2.74}}, "charge_e": -1.49, "volume_Å³": 19.7, "moment_μB": 0.0}, "jump_Å": 2.29, "neighbours_left_behind": 3, "other_atoms_that_moved_over_1_Å": ["Si 1.7", "Si 1.0"], "band": [[0.0, 0.0], [0.1, 0.26], [0.2, 0.52], [0.6, 1.0], [1.1, 1.1], [1.8, 1.59], [2.1, 1.66], [2.2, 1.4], [2.3, 1.31], [2.3, 1.11]], "other_bands'_tops_eV": ["1.98 (unfinished)", "2.04 (unfinished)", "2.12 (unfinished)", "2.85 (unfinished)", "3.09 (unfinished)"], "moved_with_spin": false, "rise_in_the_cell's_pressure_from_start_to_top_GPa": 1.68}, "notes_on_the_results": {"doubts": ["The host settled by 1.3 eV around this guest, so its cell is no longer quite the one that other guests met."]}}, {"cell": 2, "took_the_site_of_a_host_atom": "Si", "solution_energy_eV": {"r²SCAN": 0.37, "PBEsol": 0.16, "RPBE": 0.33}, "barrier_eV": {"r²SCAN": 1.26, "PBEsol": 1.34, "RPBE": 1.11}, "top_over_the_element_eV": {"r²SCAN": 1.62, "PBEsol": 1.5, "RPBE": 1.44}, "end_over_start_eV": {"r²SCAN": 0.93, "PBEsol": 1.11, "RPBE": 0.85}, "log10_of_the_hop's_rate_per_s": {"100 °C": {"r²SCAN": -4.1, "PBEsol": -5.1, "RPBE": -2.1, "spread": 3.0}, "400 °C": {"r²SCAN": 3.7, "PBEsol": 3.1, "RPBE": 4.8, "spread": 1.7}}, "in_r²SCAN": {"start's_distance_from_the_void_Å": 2.1, "at_the_start": {"neighbours": {"Si": {"count": 1, "shortest_Å": 2.37, "mean_Å": 2.37}, "Ta": {"count": 6, "shortest_Å": 2.65, "mean_Å": 2.78}}, "charge_e": -1.35, "volume_Å³": 20.1, "moment_μB": 0.0, "atoms_near": "Si 0.67 1.40 -1.79; Ta 1.72 -1.16 -1.65; Ta -1.37 -1.78 -1.44; Si -1.79 -0.08 1.98; Ta 0.45 0.73 2.67; Ta 1.74 -1.79 1.34; Ta -2.71 0.96 -0.14; Ta -0.02 2.87 0.22; N 1.33 2.47 1.68; Si -0.34 -1.76 2.77; N 2.32 -0.02 2.41; Si -2.86 -1.93 0.79; N 3.48 -0.14 -0.73; N 0.14 -2.00 -2.97; N -2.10 2.83 0.68"}, "host_atoms_displaced_over_1_Å_at_the_start": {"Si": 1}, "rise_in_the_cell's_pressure_on_insertion_GPa": 2.04, "estimated_change_at_a_relaxed_volume_eV": {"solution_energy": -0.09, "barrier": -0.1}, "at_the_top": {"neighbours": {"Si": {"count": 2, "shortest_Å": 2.23, "mean_Å": 2.38}, "Ta": {"count": 4, "shortest_Å": 2.39, "mean_Å": 2.46}}, "charge_e": -1.46, "volume_Å³": 17.3, "moment_μB": 0.0, "atoms_near": "Si -1.30 1.72 0.59; Ta 1.34 0.19 -1.97; Ta 1.31 -0.43 1.96; Ta -1.86 -0.37 -1.55; Si 1.13 -2.20 -0.45; Ta -1.09 -2.11 1.13; Si -1.31 0.06 2.47; N -1.32 -2.30 -0.90; Si 0.07 2.62 -1.77; N -0.37 -0.67 -3.12; N 1.76 1.51 2.35; N 2.96 1.21 -0.84; Si -3.27 -0.23 0.79; Ta -0.10 2.31 2.73"}, "moving_most_across_the_top": "Ta, 2.4 Å from the guest", "at_the_end": {"neighbours": {"Si": {"count": 2, "shortest_Å": 2.32, "mean_Å": 2.34}, "Ta": {"count": 4, "shortest_Å": 2.42, "mean_Å": 2.48}}, "charge_e": -1.39, "volume_Å³": 17.7, "moment_μB": 0.0}, "jump_Å": 2.01, "neighbours_left_behind": 4, "other_atoms_that_moved_over_1_Å": ["Si 2.5", "Ta 1.3", "Si 1.0"], "band": [[0.0, 0.0], [0.3, 0.29], [0.8, 1.01], [1.2, 1.25], [1.5, 1.33], [1.7, 1.17], [1.9, 1.03], [2.0, 1.01]], "other_bands'_tops_eV": ["1.33", "2.22", "2.86 (unfinished)"], "moved_with_spin": false, "rise_in_the_cell's_pressure_from_start_to_top_GPa": 0.96}}, {"cell": 3, "solution_energy_eV": {"r²SCAN": 0.38, "PBEsol": 0.19, "RPBE": 0.37}, "barrier_eV": {"r²SCAN": 0.4, "PBEsol": 0.38, "RPBE": 0.36}, "top_over_the_element_eV": {"r²SCAN": 0.78, "PBEsol": 0.57, "RPBE": 0.73}, "end_over_start_eV": {"r²SCAN": 0.22, "PBEsol": 0.32, "RPBE": 0.23}, "log10_of_the_hop's_rate_per_s": {"100 °C": {"r²SCAN": 7.5, "PBEsol": 7.7, "RPBE": 8.0, "spread": 0.5}, "400 °C": {"r²SCAN": 10.2, "PBEsol": 10.3, "RPBE": 10.4, "spread": 0.2}}, "in_r²SCAN": {"start's_distance_from_the_void_Å": 3.8, "at_the_start": {"neighbours": {"Si": {"count": 2, "shortest_Å": 2.43, "mean_Å": 2.51}, "Ta": {"count": 5, "shortest_Å": 2.43, "mean_Å": 2.48}}, "charge_e": -1.36, "volume_Å³": 16.7, "moment_μB": 0.0}, "host_atoms_displaced_over_1_Å_at_the_start": {}, "rise_in_the_cell's_pressure_on_insertion_GPa": 2.37, "estimated_change_at_a_relaxed_volume_eV": {"solution_energy": -0.13, "barrier": 0.02}, "at_the_top": {"neighbours": {"Ta": {"count": 5, "shortest_Å": 2.5, "mean_Å": 2.69}}, "charge_e": -1.16, "volume_Å³": 18.6, "moment_μB": 0.0}, "moving_most_across_the_top": "the guest", "at_the_end": {"neighbours": {"Si": {"count": 2, "shortest_Å": 2.55, "mean_Å": 2.58}, "Ta": {"count": 6, "shortest_Å": 2.57, "mean_Å": 2.69}}, "charge_e": -1.3, "volume_Å³": 18.6, "moment_μB": 0.0}, "jump_Å": 2.36, "neighbours_left_behind": 4, "other_atoms_that_moved_over_1_Å": ["Si 2.5", "Si 1.1"], "band": [[0.0, 0.0], [0.4, 0.32], [0.8, 0.57], [1.4, 0.39], [1.4, 0.26], [1.3, 0.22], [1.4, 0.36], [1.5, 0.5], [1.9], [2.2, 0.52], [2.4, 0.41]], "other_bands'_tops_eV": ["1.14", "0.64 (to no well)", "1.14 (unfinished)", "1.14 (unfinished)", "1.58 (unfinished)"], "moved_with_spin": false, "rise_in_the_cell's_pressure_from_start_to_top_GPa": -0.17}}, {"cell": 3, "solution_energy_eV": {"r²SCAN": 1.11, "PBEsol": 0.96, "RPBE": 1.11}, "barrier_eV": {"r²SCAN": 0.78, "PBEsol": 0.77, "RPBE": 0.56}, "top_over_the_element_eV": {"r²SCAN": 1.89, "PBEsol": 1.73, "RPBE": 1.67}, "end_over_start_eV": {"r²SCAN": -0.33, "PBEsol": -0.39, "RPBE": -0.42}, "log10_of_the_hop's_rate_per_s": {"100 °C": {"r²SCAN": 2.3, "PBEsol": 2.5, "RPBE": 5.3, "spread": 3.0}, "400 °C": {"r²SCAN": 7.3, "PBEsol": 7.4, "RPBE": 8.9, "spread": 1.6}}, "in_r²SCAN": {"start's_distance_from_the_void_Å": 1.1, "at_the_start": {"neighbours": {"Si": {"count": 2, "shortest_Å": 2.24, "mean_Å": 2.32}, "Ta": {"count": 5, "shortest_Å": 2.58, "mean_Å": 2.63}}, "charge_e": -1.47, "volume_Å³": 17.5, "moment_μB": 0.0, "atoms_near": "Si -0.54 -2.15 0.32; Si -2.02 1.03 -0.78; Ta 0.28 1.64 1.97; N -1.52 1.96 0.72; Ta 2.30 0.73 -1.05; Ta -0.01 0.43 -2.60; Ta 1.97 -0.85 1.54; Ta -2.13 -0.11 1.58; N 2.27 -1.46 -0.48; N 2.36 1.14 0.99; N -1.36 2.20 -1.97; Si -2.25 -1.03 -2.18; Ta -0.44 3.52 -0.25"}, "host_atoms_displaced_over_1_Å_at_the_start": {"Si": 1}, "rise_in_the_cell's_pressure_on_insertion_GPa": 2.14, "estimated_change_at_a_relaxed_volume_eV": {"solution_energy": -0.1, "barrier": -0.07}, "at_the_top": {"neighbours": {"Si": {"count": 2, "shortest_Å": 2.25, "mean_Å": 2.36}, "Ta": {"count": 4, "shortest_Å": 2.38, "mean_Å": 2.65}}, "charge_e": -1.3, "volume_Å³": 16.9, "moment_μB": 0.0, "atoms_near": "Si -2.23 0.17 0.25; Ta -0.15 -1.29 -1.99; Ta 2.40 -0.30 -0.19; Si -0.52 -2.29 0.75; Ta -0.65 2.42 0.79; N -1.98 1.66 -0.75; Si 1.41 2.16 -0.80; N -1.77 0.86 1.93; N 2.12 0.10 1.89; Ta -0.71 1.88 -2.43; N 2.06 -0.92 -2.27; Ta -0.01 0.75 3.15; N 2.18 -2.37 0.49; Ta 1.57 -1.81 2.50; Ta 2.27 2.14 1.67; Si -2.58 -2.16 -1.12"}, "moving_most_across_the_top": "the guest", "at_the_end": {"neighbours": {"Si": {"count": 1, "shortest_Å": 2.33, "mean_Å": 2.33}, "Ta": {"count": 5, "shortest_Å": 2.49, "mean_Å": 2.55}}, "charge_e": -1.42, "volume_Å³": 18.2, "moment_μB": 0.0}, "jump_Å": 3.06, "neighbours_left_behind": 5, "other_atoms_that_moved_over_1_Å": ["Si 1.5", "Si 1.3"], "band": [[0.0, 0.0], [0.3, 0.07], [0.5, 0.09], [0.7, 0.25], [1.4], [2.0, 0.43], [2.5, 0.18], [2.8, -0.06], [3.0, -0.22], [3.1, -0.45]], "other_bands'_tops_eV": ["0.83", "0.93 (unfinished)", "1.08 (unfinished)", "1.37 (unfinished)", "1.55 (unfinished)"], "moved_with_spin": false, "rise_in_the_cell's_pressure_from_start_to_top_GPa": 0.67}}], "run_times": ["a search for paths on the learned potential PET-MAD-S 1.6 (111 atoms): 3,163 s on 16 vCPUs (Intel Xeon).", "r²SCAN relaxations and elastic bands in our DFT code, for a guest in a void, 14 runs (111 atoms): 39 to 132 s each on one H100.", "searches for saddles and their ends with a learned potential, and not DFT, 7 runs (111 atoms): 65 to 133 s each on one shared H100.", "searches for lower electronic states, and single points in r²SCAN, PBEsol and RPBE, in our DFT code, 7 runs (110 to 111 atoms): 44 to 137 s each on one H100.", "a search for paths on the learned potential PET-MAD-S 1.6 (111 atoms): 1,253 s on 4 vCPUs (Intel Xeon).", "r²SCAN relaxation of an element's crystal in our DFT code (4 atoms): 27 s on 8 vCPUs (AMD EPYC).", "PBEsol relaxation of an element's crystal in our DFT code (4 atoms): 21 s on 8 vCPUs (AMD EPYC).", "RPBE relaxation of an element's crystal in our DFT code (4 atoms): 36 s on 8 vCPUs (AMD EPYC).", "searches for lower electronic states, and single points in r²SCAN, PBEsol and RPBE, in our DFT code, 3 runs (110 atoms): 40 to 50 s each on one H200."]}